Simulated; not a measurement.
{"formula": "C10H16N2O7", "space_group": "P1", "property": "doping limits", "method": {"name": "r²SCAN+rVV10 supercells of the charged native defects, at one k-point, corrected for their size, and set against HSE06's band edges", "program": "VASP 6.6.1, with our DFT code for the band edges and the permittivity, and pydefect 0.10.1 for the correction", "known_error": "Where two crystals' limits differed by 0.75 eV or more, the one with the lower value had reached the higher measured carrier density in 26 of 26 p-type pairs, mostly against three oxides, and 36 of 47 n-type ones, and in wide gaps the limits can be too hopeful by 0.7 eV or more."}, "notes": ["A limit is the Fermi level at which the first of these native defects costs nothing, and says nothing of whether a dopant dissolves or is shallow.", "The remaining notes are on the crystal's structure and ground state.", "The gap in r²SCAN+rVV10 is typically 20 to 30% too narrow, by our tests."], "caution": "Some of these results are doubtful; see the notes after them.", "values": {"host_band_gap_eV": 4.14, "p_type_limit_above_valence_band_eV": null, "n_type_limit_below_conduction_band_eV": null, "growth_for_these_limits": "the one that needs the least gas"}, "structure": {"cell": {"a": 7.121, "b": 9.781, "c": 10.53, "alpha": 117.76, "beta": 105.8, "gamma": 91.56}, "sites": [["C", "1a", 0, 0, 0], ["C", "1a", 0.0159, 0.8305, 0.9288], ["C", "1a", 0.0581, 0.7562, 0.0138], ["C", "1a", 0.0772, 0.5965, 0.9465], ["C", "1a", 0.0929, 0.0966, 0.6962], ["C", "1a", 0.1094, 0.0901, 0.5514], ["C", "1a", 0.2425, 0.3869, 0.3427], ["C", "1a", 0.3213, 0.0815, 0.5442], ["C", "1a", 0.4543, 0.375, 0.3407], ["C", "1a", 0.5173, 0.7413, 0.8248], ["C", "1a", 0.5323, 0.5092, 0.3223], ["C", "1a", 0.5361, 0.8186, 0.9799], ["C", "1a", 0.5779, 0.5099, 0.838], ["C", "1a", 0.5749, 0.741, 0.0622], ["C", "1a", 0.5966, 0.5819, 0.9882], ["C", "1a", 0.5931, 0.8211, 0.2261], ["C", "1a", 0.7423, 0.502, 0.3132], ["C", "1a", 0.879, 0.0999, 0.6952], ["C", "1a", 0.9891, 0.7441, 0.7718], ["C", "1a", 1.0081, 0.5901, 0.7091], ["H", "1a", 0.0155, -0.019, 0.4539], ["H", "1a", 0.0652, 0.404, 0.7414], ["H", "1a", 0.0209, 0.0503, 0.1205], ["H", "1a", 0.0459, 0.6808, 0.3565], ["H", "1a", 0.0776, 0.8169, 0.134], ["H", "1a", 0.1199, 0.4035, 0.9687], ["H", "1a", 0.127, 0.5789, 0.136], ["H", "1a", 0.1332, 0.2622, 0.5088], ["H", "1a", 0.1104, 0.0678, 0.9865], ["H", "1a", 0.1321, -0.0119, 0.6944], ["H", "1a", 0.2542, 0.7736, 0.3999], ["H", "1a", 0.3481, 0.208, 0.8574], ["H", "1a", 0.4352, 0.4955, 0.2146], ["H", "1a", 0.4512, 0.2646, 0.2403], ["H", "1a", 0.4717, 0.7511, 0.6291], ["H", "1a", 0.4826, 0.9278, 0.7897], ["H", "1a", 0.4656, 0.7736, 0.2419], ["H", "1a", 0.5291, 0.529, 0.6467], ["H", "1a", 0.5196, 0.9407, 0.0323], ["H", "1a", 0.5315, 0.2951, 0.4818], ["H", "1a", 0.5947, 0.3893, 0.7734], ["H", "1a", 0.6002, 0.9476, 0.2741], ["H", "1a", 0.6048, 0.984, 0.5823], ["H", "1a", 0.6304, 0.5171, 0.0489], ["H", "1a", 0.631, 0.2381, 0.0248], ["H", "1a", 0.666, 0.7144, 0.4807], ["H", "1a", 0.6528, 0.1822, 0.8651], ["H", "1a", 0.7247, 0.7992, 0.2912], ["H", "1a", 0.8552, 0.0167, 0.9452], ["H", "1a", 0.9533, 0.7968, 0.6999], ["H", "1a", 0.9789, 0.372, 0.2165], ["H", "1a", 0.9918, 0.5168, 0.5908], ["O", "1a", 0.0448, 0.2229, 0.5457], ["O", "1a", 0.1214, 0.3598, 0.2119], ["O", "1a", 0.1302, 0.722, 0.3175], ["O", "1a", 0.1968, 0.4202, 0.4559], ["O", "1a", 0.2141, 0.2314, 0.8262], ["O", "1a", 0.3911, 0.1662, 0.5035], ["O", "1a", 0.4067, 0.9844, 0.5772], ["O", "1a", 0.5313, 0.6558, 0.4442], ["O", "1a", 0.5659, 0.1646, 0.9163], ["O", "1a", 0.5796, 0.3855, 0.4749], ["O", "1a", 0.7561, 0.972, 0.5874], ["O", "1a", 0.7681, 0.3782, 0.2075], ["O", "1a", 0.8315, 0.214, 0.7888], ["O", "1a", 0.8702, 0.621, 0.4085], ["N", "1a", 0.0517, 0.5199, 0.7955], ["N", "1a", 0.1205, 0.5208, 0.0244], ["N", "1a", 0.4796, 0.8103, 0.7398], ["N", "1a", 0.5388, 0.5887, 0.7597]], "relaxed_in": "r²SCAN+rVV10", "starting_structure": "a measured one from the Crystallography Open Database"}, "ground_state": {"method": "r²SCAN+rVV10", "program": "our DFT code", "energy_above_hull_meV_per_atom": 149, "magnetic_order": "none"}, "notes_on_the_results": {"notes": ["The limits are from vacancies of C, H, O and N; the vacancies of whole C₆N₂H₉, C₄H₅O₆ and H₂O groups; interstitial C, H, O and N; the antisites C on H, C on O, C on N, H on C, H on O, H on N, O on C, O on H, O on N, N on C, N on H and N on O. Of the sites of C, H, O and N, only three each were calculated. Net charges are in brackets, with any spin. The elements' usual charges are no guide here, so each is taken with its electrons paired at growing charges of both signs, up to one that is too great for it, and beyond 4 only as far as its ions' full charges lead. Unpaired electrons are tried where one of those states has a level for them. A listed state needn't be the defect's stable one anywhere in the gap, and at a high charge may include carriers that the host traps beside it. A defect that rebuilds its bonds in a way that wasn't calculated may cost less, which would make a limit too hopeful. No group was calculated as an interstitial. The supercell has 140 atoms, and its images lie 10.5 Å apart. There, at one mean-value k-point, away from Γ, VASP relaxed 484 defect structures with PBEsol, and then, with r²SCAN+rVV10, each defect's best at each charge that it held. A relaxation stops, often at its first step in the second functional, once it is predicted to gain under 4 meV more in the first or 8 meV in the second, and that gain is counted. One that runs out of steps may have up to 50 meV left. The size correction (after Kumagai and Oba) uses a static permittivity of 3.9 to 4.3 by axis.", "Aligned by the mean electrostatic potential, HSE06's valence-band top lies 0.41 eV below r²SCAN+rVV10's, and its conduction-band bottom 0.41 eV above r²SCAN+rVV10's, whose gap is 3.33 eV with the supercell's settings. The chemical potentials are bounded by the crystal's competing phases, calculated in our DFT code with r²SCAN+rVV10 at 0 K, and by H₂, N₂ and O₂ at 1000 K and 1 bar, with free energies from CODATA and the NIST-JANAF tables. Any lower form of its own formula is ignored. These energies put the crystal 149 meV per atom above its competing phases of other formulas, so it is taken as level with them, which narrows the chemical potentials' range or fixes them. No growth is in equilibrium with so unstable a crystal. Its own atoms' chemical potentials are on average 0.15 eV higher than those that are used, and one element's may be many times that, which could shift a limit either way. By that average the C₆N₂H₉ vacancy, which sets the n-type limit, would cost 2.5 eV more. So that limit doesn't count as a value, by any hybrid's band edges.", "p-type limit: not settled, since the atoms didn't settle around the C₄H₅O₆ vacancy (+) and one form of interstitial H (+), which might pin first. The structures that did settle put it at 1.24 eV or more, counted from the valence-band top into the gap. With the Fermi level at that value, interstitial H (+) costs nothing. This is with chemical potentials, counted from the elements at 0 K, of 0.00 eV for C, −0.41 eV for H, −2.39 eV for O and −0.46 eV for N, in equilibrium with elemental C, solid H₂O from the Materials Project, solid (NH₄)₂CO₃·H₂O from OQMD and solid (NH₄)₄(CO₃)(HCO₃)₂·H₂O from the Materials Project. By these energies the crystal can't form from H₂, N₂ and O₂ at 1000 K and 1 bar (−0.71 eV for H, −1.03 eV for N and −1.10 eV for O), so the growth that needs the least of those gases is taken, whether or not it is the best. For p-type doping it is usually the worst. The limit depends on how stable solid (NH₄)₂CO₃·H₂O really is, for which only a predicted structure was used.", "In that growth, with the Fermi level at the valence-band top, the formation energies, in the order in which the donors would pin it, are −1.24 eV for interstitial H (+), −1.06 eV for O on N (+), −0.81 eV for N on C (+), −0.33 eV for H on O (+), 0.60 eV for the H vacancy (+), 0.73 eV for C on N (+), 2.45 eV for H on C (2+, spin 1/2), 1.40 eV for O on H (+), 4.61 eV for O on C (2+), 4.79 eV for N on H (2+), 2.46 eV for C on H (+), 2.67 eV for interstitial N (+), 3.00 eV for H on C (+), 3.68 eV for O on C (+, spin 1/2) and 3.86 eV for N on H (+, spin 1/2). Where a defect costs more at a greater charge, by these energies it never takes that charge with the Fermi level in the gap. For a lower form of the H vacancy (+), the O vacancy (2+), the N vacancy (+), interstitial C (2+), C on O (2+), a lower form of H on C (+), H on C (3+), H on N (2+), a lower form of O on C (2+) and N on O (+) there is only a rough estimate from PBEsol, by which each would pin the Fermi level later. Interstitial H (+) has 1 O at 1.04 Å, and one H atom has moved 0.8 Å away from it.", "n-type limit, only for information: 2.29 eV, counted from the conduction-band bottom into the gap. With the Fermi level there, the C₆N₂H₉ vacancy (−) costs nothing. This is with chemical potentials, counted from the elements at 0 K, of 0.00 eV for C, −0.33 eV for H, −2.55 eV for O and −0.54 eV for N, in equilibrium with elemental C, solid H₂O from the Materials Project, solid (NH₄)₂CO₃·H₂O from OQMD and solid NH₃·H₂O. By these energies the crystal can't form from H₂, N₂ and O₂ at 1000 K and 1 bar (−0.71 eV for H, −1.03 eV for N and −1.10 eV for O), so the growth that needs the least of those gases is taken, whether or not it is the best. For p-type doping it is usually the worst. The limit depends on how stable solid (NH₄)₂CO₃·H₂O really is, for which only a predicted structure was used.", "In that growth, with the Fermi level at the conduction-band bottom, the formation energies, in the order in which the acceptors would pin it, are −2.29 eV for the C₆N₂H₉ vacancy (−), −0.75 eV for C on N (−), −0.58 eV for the H vacancy (−), −0.43 eV for O on H (−), −0.42 eV for interstitial H (−), −0.83 eV for the C vacancy (2−), −0.28 eV for N on O (−), 0.34 eV for H on C (−), 1.01 eV for N on C (−), 1.19 eV for interstitial N (−), 1.27 eV for the C vacancy (−, spin 1/2), 3.72 eV for O on N (−) and 4.30 eV for C on H (−). For the O vacancy (2−), the N vacancy (−), interstitial C (2−), a lower form of interstitial H (−), interstitial O (2−), interstitial N (3−), a lower form of C on H (−), C on H (3−), C on O (2−), a lower form of H on C (−), H on C (3−), H on O (−), H on N (2−), O on C (2−), O on C (4−), a lower form of O on N (−), N on H (2−) and a lower form of N on O (−) there is only a rough estimate from PBEsol, by which each would pin the Fermi level later. Around the C₆N₂H₉ vacancy (−), its 10 nearest C (at first 3.38 to 4.07 Å away) move by up to 0.5 Å inwards, its 4 nearest H (at first 3.51 to 3.98 Å away) move by up to 0.5 Å inwards, and its 2 nearest N (at first 3.63 to 4.10 Å away) move by under 0.05 Å on average, counted from where the group's middle was.", "HSE06 often falls short in a gap this wide. DD-RSH-CAM, a hybrid whose exact exchange follows the crystal's screening in r²SCAN, puts the band edges 6.3 eV apart, by our DFT code and without spin–orbit coupling. In oxides that is often 0.5 eV or more too wide. With its edges in place of HSE06's, the same defects would give an n-type limit of 3.28 eV. That can't be trusted across so large a difference, but the limits from HSE06 are probably too hopeful.", "The C vacancy (2+), the C vacancy (+), the H vacancy (3+), the H vacancy (2+), the O vacancy (4+), the O vacancy (3+), the N vacancy (3+), the N vacancy (2+), the C₆N₂H₉ vacancy (+), the C₄H₅O₆ vacancy (3+), the C₄H₅O₆ vacancy (2+), the H₂O vacancy (2+), the H₂O vacancy (+), interstitial C (4+), interstitial C (3+), interstitial H (3+), interstitial H (2+), interstitial O (2+), interstitial O (+), interstitial N (3+), interstitial N (2+), C on H (3+), C on H (2+), C on O (4+), C on O (3+), C on N (3+), C on N (2+), H on C (5+), H on O (3+), H on O (2+), H on N (4+), O on C (4+), O on H (3+), O on H (2+), O on N (3+), O on N (2+), N on C (3+), N on C (2+), N on H (4+), N on H (3+), N on O (3+) and N on O (2+) are left out, since each doesn't hold that charge here, and takes electrons from the valence band or from distant atoms. The C vacancy (4−), the H vacancy (3−), the H vacancy (2−), the O vacancy (4−), the N vacancy (3−), the N vacancy (2−), the C₆N₂H₉ vacancy (3−), the C₆N₂H₉ vacancy (2−), the C₄H₅O₆ vacancy (−), the H₂O vacancy (2−), the H₂O vacancy (−), interstitial C (4−), interstitial H (3−), interstitial H (2−), interstitial O (4−), C on H (5−), C on O (4−), C on N (3−), C on N (2−), H on O (3−), H on O (2−), H on N (4−), H on N (3−), O on H (3−), O on H (2−), O on N (3−), O on N (2−), N on C (3−), N on C (2−), N on H (4−), N on H (3−), N on O (3−) and N on O (2−) are left out, since each doesn't hold that charge here, and gives electrons to the conduction band or to distant atoms. H on C (4+) is left out, since it gave no energy, so a limit may in truth lie deeper in the gap. Whether a defect holds a charge was tested only in PBEsol or r²SCAN, so a state that is left out might be held with the Fermi level between r²SCAN's band edge and HSE06's. One of the runs for each of the C vacancy (2+), the O vacancy (4+), the N vacancy (3+), interstitial C (2+), interstitial O (2+), interstitial N (+), interstitial N (3+), C on H (3+), H on C (+), H on C (3+), H on C (5+), H on N (2+), H on N (4+), O on C (2+), O on C (4+), O on H (+), O on N (3+), the C vacancy (4−), interstitial N (−), C on H (3−), C on O (2−), C on O (4−), H on O (3−), H on N (2−), H on N (4−), O on C (4−), O on H (3−), O on N (3−) and N on H (2−) gave no usable energy, so a cheaper form may have been missed. A hole or an electron in a wide orbital that is made of a band's own states is taken to move with that band's edge from r²SCAN to HSE06. The formation energies above include that change, which is 0.82 eV for H on C (+)."]}, "run_times": {"this_property": ["Our DFT code, r²SCAN single point, 2 runs (70 atoms): 18 s (24 k-points) and 50 s (80 k-points) on 16 vCPUs (AMD EPYC).", "Our DFT code, r²SCAN single point with band energies, 2 runs (70 atoms, 24 k-points): 24 s (bands at 15 k-points) and 52 s (bands at 76 k-points) on 16 vCPUs (AMD EPYC).", "Our DFT code, HSE06 single point with band energies (70 atoms, 12 k-points, bands at 2 k-points): 5.4 min on 32 vCPUs (Intel Xeon).", "Our DFT code, r²SCAN single point with band energies (70 atoms, 36 k-points, bands at 4 k-points): 46 s on 16 vCPUs (Intel Xeon).", "Our DFT code, r²SCAN DFPT Γ-point phonons, permittivity and Born charges with their ground state (70 atoms, 24 k-points, further k-points of its own for the field's response): 13 min on 16 vCPUs (Intel Xeon).", "pydefect, finite-size charge corrections, 465 runs: 2 to 5 s each on 4 vCPUs, summing to 20 min.", "Our DFT code, r²SCAN DFPT permittivity and Born charges with their ground state (70 atoms, 24 k-points, further k-points of its own for the field's response): 73 s on 16 vCPUs (Intel Xeon).", "Our DFT code, RPA@r²SCAN dielectric matrix at one q-point with its ground state (70 atoms, 2 k-points, 2,562 empty bands, 100 eV screening cutoff): 5.0 min on 16 vCPUs (Intel Xeon).", "Our DFT code, DD-RSH-CAM single point (70 atoms, 12 k-points): 5.3 min on 32 vCPUs (Intel Xeon).", "Our DFT code, DD-RSH-CAM's screened stand-in single point with band energies (70 atoms, 12 k-points, bands at 2 k-points): 2.6 min on 32 vCPUs (AMD EPYC).", "Its runs, timed or not, include those on the perfect crystal, and any on an element, but not those behind its hull of competing phases."]}}